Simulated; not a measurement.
{"step": "Co(CH2CHCH2)(CO)3* → Co(CH2CHCH)(CO)3* + H*", "covered_by": "Si*, 22 in the cell, or 14.1 a nm²", "face": "CoSi(100)", "about": "Part of a network of reactions for the thermal atomic layer deposition of CoSi on itself. The slab was cut from the crystal at rev-vdW-DF2's lattice (a = 4.419 Å), and is 7.5 Å thick, with its lowest 50% of atoms held and Co and Si outermost. In rev-vdW-DF2 it had the lowest surface energy, by only 1 to 3%, of 29 endings of 6 low-index faces that aren't polar, each in its smallest cell, at chemical potentials midway between those of the film's equilibria with its two neighbouring solids. In rev-vdW-DF2's tests of this slab with Cl, CO and an adatom, a finer k-mesh than the energies' moved an energy of adsorption by up to 0.008 eV (0.5%), a wider cell (where the site was the same) by 0.005 eV (0.3%), and more held layers by 0.01 eV (0.7%), where the percentages are of those energies' mean size. The clean slab has no moment in rev-vdW-DF2, but r²SCAN+rVV10 has a magnetic state that is 20 meV an atom lower, which isn't used.", "method": "Plane-wave PAW DFT in our DFT code. rev-vdW-DF2 made the structures and vibrations, from starts that learned potentials proposed, and r²SCAN+rVV10, optB88-vdW and RPBE are single points on those structures. optB88-vdW is close kin to rev-vdW-DF2, so their agreement shows little. RPBE has no dispersion, so it binds large fragments too weakly, to the slab and to each other. A star marks what is adsorbed. Energies are electronic, with no zero-point energy unless they say so. PET-MAD ran with D3 dispersion. The slab is Co64Si64, with its lowest 64 atoms held, in a cell of 1.56 nm² by 30 Å, with a dipole correction. Its k-mesh is 2×2 shifted for structures and 2×2 shifted for energies, which are extrapolated from a Gaussian smearing of 0.2 eV. Each energy had a search for lower electronic states. rev-vdW-DF2's also tested for a magnet, and the other methods have spin only where it found one. In a bond or a structure the slab's atoms are marked (s) and the layer's (l), and z is from the slab's highest atom under the layer alone. Atoms count as bonded within 1.22 times the sum of their covalent radii plus 0.1 Å, and hollows of different stacking aren't told apart. Wavenumbers are with the slab held still, so by the reduced mass the stretch of a bond to one of its atoms is too low, by up to about half where that atom is much the lighter. The layer is held still too, so the stretch of a heavy atom's bond to one of its light atoms can be several times too low. The layer serves as the surface. Its atoms stay near their places in the lowest arrangement found in which all touch the slab, and none of the slab's moves by over about 1.8 Å. Each energy is taken against that layer alone. Whatever the equation names is added to the whole layer. Whether such a layer would form, or last at a process's temperature, isn't tested here. Each reactant and product is at its lowest found, in a cell of its own with the whole layer. But Co(CH2CHCH2)(CO)3* was sought by landing the free molecule, so a lower form may lie behind a barrier. A path may pass through such a form, and the values still count from the given one.", "the_layer_alone_in_rev-vdW-DF2": {"copies_by_their_bonds": {"Si to 1 Co and 1 Si": 10, "Si to 2 Co and 2 Si": 4, "Si to 2 Co and 3 Si": 2, "Si to 1 Co": 2, "Si to 2 Co and 1 Si": 2, "Si to 1 Si": 2}, "contacts_of_bonding_length_between_copies": {"Si–Si": 30}}, "search": "The learned potential PET-MAD began 18 scans and 40 guesses with the bonds half made, and refined the lowest. DFT tried 3 of its lowest paths, and a lower one may exist. Moves between sites are taken to be faster than the step.", "known_errors": ["Against 15 barriers of small molecules on Ru, Rh, Ir and NiAl, derived from measurements (three are those of functionals that match molecular beams, one of them RPBE), the mean absolute error was 0.41 eV (46% of the mean size) in rev-vdW-DF2, 0.50 (55%) in r²SCAN+rVV10, 0.35 (39%) in optB88-vdW and 0.16 (18%) in RPBE. On average rev-vdW-DF2 put the 7 from the gas 0.56 eV (77%) too low, the 5 splittings on the surface 0.29 eV (31%) too low and the 3 recombinations 0.28 eV (22%) too high. In rev-vdW-DF2, 29 differences between them of over 0.2 eV (0.87 on average) were 58% off, and 86% had the right sign. So rev-vdW-DF2 missed our pass mark (0.2 eV and 25%, with differences under 50% off and 85% right in sign). RPBE met it. Trends between faces are barely tested. No measured case had a halogen, a precursor or a large ligand, or was on Mo or a silicide.", "In all 26 whole reactions that were checked against tabulated enthalpies (of metal halides, carbonyls and RuO₄), all four methods put the way from the gaseous precursor to the film too far uphill, by a mean 1.6 to 1.9 eV a molecule (47% to 57% of the mean size). Their spread doesn't show this error, and how it's shared among the steps is unknown.", "That check is of clean faces. Among spectators only two values were checked, water's binding among O on Ru and CO's barrier to burning among O on Rh (with 0.44 of a layer, against the measured 0.5), and the mean absolute error was 0.18 eV (20% of the mean size) in rev-vdW-DF2, 0.33 (37%) in r²SCAN+rVV10, 0.18 (21%) in optB88-vdW and 0.27 (30%) in RPBE. These are too few for a pass.", "A lower arrangement may exist. A fragment that is no step's reactant has seldom had such a start.", "Of 161 random states and tops on covered faces, a search twice as long from another seed found one lower by over 0.1 eV for 29 (18%), by 1.12 eV at most, and only a higher one for 25. It found one for 1 of the 2 that had none.", "In 14 random cases with no spin in the narrower cells, VASP's r²SCAN+rVV10 gave the saddles' heights over their two ends within 0.008 eV of this program's on average (1.0% of their mean size), and 0.04 eV at worst."], "outcome": "The top is a saddle that was converged on DFT's forces, with a negative curvature along its mode. DFT relaxations from its two sides gave the structures before and after it. Those could stop at 0.05 eV/Å, so either may be a shelf and no true minimum.", "top_above_the_reactants_eV": {"covered": {"rev-vdW-DF2": 1.21, "r²SCAN+rVV10": 1.57, "optB88-vdW": 1.26, "RPBE": 0.86, "range": "0.71 eV, 58% of their mean size (0.36 eV without RPBE)"}, "clean": {"rev-vdW-DF2": 0.55, "r²SCAN+rVV10": 0.59, "optB88-vdW": 0.54, "RPBE": 0.28}}, "top_above_the_free_molecule_eV": {"covered": {"rev-vdW-DF2": 0.14, "r²SCAN+rVV10": 0.38, "optB88-vdW": 0.01, "RPBE": 1.23, "range": "1.22 eV, 277% of their mean size (0.37 eV without RPBE)", "signs": "too near zero to tell"}, "clean": {"rev-vdW-DF2": -1.46, "r²SCAN+rVV10": -1.76, "optB88-vdW": -1.4, "RPBE": 0.11}}, "top_above_the_products_eV": {"covered": {"rev-vdW-DF2": 1.75, "r²SCAN+rVV10": 2.04, "optB88-vdW": 1.78, "RPBE": 0.7, "range": "1.34 eV, 85% of their mean size (0.29 eV without RPBE)"}, "clean": {"rev-vdW-DF2": 0.84, "r²SCAN+rVV10": 0.9, "optB88-vdW": 0.75, "RPBE": 0.47}}, "reaction_energy_eV": {"covered": {"rev-vdW-DF2": -0.54, "r²SCAN+rVV10": -0.48, "optB88-vdW": -0.51, "RPBE": 0.15, "range": "0.69 eV, 164% of their mean size (0.06 eV without RPBE)", "signs": "differ, but only by RPBE's"}, "clean": {"rev-vdW-DF2": -0.29, "r²SCAN+rVV10": -0.31, "optB88-vdW": -0.21, "RPBE": -0.19}}, "rise_of_the_top_from_the_clean_face_eV": {"rev-vdW-DF2": 1.6, "r²SCAN+rVV10": 2.14, "optB88-vdW": 1.41, "RPBE": 1.11, "range": "1.03 eV, 66% of their mean size (0.73 eV without RPBE)", "signs": "agree"}, "rates": {"about": "By transition-state theory, at kT/h over the highest in free energy of the top and the two sides, with no tunnelling, diffusion or count of equivalent paths. Where two fragments meet, a constant is per site, and is to be multiplied by both coverages. The adsorbate's atoms vibrate harmonically on a rigid slab, with imaginary modes and those under 50 cm⁻¹ raised to that, which understates the entropy of what is loosely bound. They leave out the layer's own vibrations and the entropy of its arrangements.", "°C": [200, 300, 400], "forward": {"rev-vdW-DF2_zero_point_change_to_the_top_eV": -0.16, "rev-vdW-DF2_prefactor_over_the_top_at_300_°C_per_s": "8.9e+13", "log10_rate_constant_per_s": {"rev-vdW-DF2": [2.6, 4.7, 6.1], "r²SCAN+rVV10": [-1.1, 1.6, 3.5], "optB88-vdW": [2.1, 4.2, 5.7], "RPBE": [6.4, 7.8, 8.8], "range": [7.5, 6.2, 5.3], "range_without_RPBE": [3.7, 3.1, 2.6]}}, "backward": {"rev-vdW-DF2_zero_point_change_to_the_top_eV": -0.06, "rev-vdW-DF2_prefactor_over_the_top_at_300_°C_per_s": "1.8e+15", "log10_rate_constant_per_s": {"rev-vdW-DF2": [-2.9, 0.4, 2.7], "r²SCAN+rVV10": [-6.0, -2.2, 0.5], "optB88-vdW": [-3.1, 0.2, 2.5], "RPBE": [8.3, 9.6, 10.6], "range": [14.3, 11.8, 10.1], "range_without_RPBE": [3.1, 2.6, 2.2]}}, "from_the_gas": {"about": "Of an ideal gas that is trapped at every collision, and then either leaves or takes this step, on 15 sites a nm².", "collisions_per_site_and_s_at_10_Pa": [6000.0, 5400.0, 5000.0], "log10_chance_per_collision": {"rev-vdW-DF2": [-5.6, -5.4, -5.2], "r²SCAN+rVV10": [-8.1, -7.5, -7.0], "optB88-vdW": [-4.1, -4.2, -4.2], "RPBE": [-17.1, -14.9, -13.4], "range": [13.0, 10.7, 9.2], "range_without_RPBE": [4.0, 3.3, 2.8]}}}, "in_rev-vdW-DF2": {"apart": {"Co(CH2CHCH2)(CO)3*": "Co to 2 Si; C to 1 Si (×2)", "Co(CH2CHCH)(CO)3*": "Co to 3 Si; C to 1 Si (×2); C to 2 Si; O to 1 Si", "H*": "H to 1 Si"}, "along_the_path": {"before": {"eV_against_the_top_on_the_structures_mesh": -1.06, "parting_C7–H9_Å": 1.11, "bonded": "Co to 2 Si; C to 1 Si"}, "top": {"eV_against_the_top_on_the_structures_mesh": 0.0, "parting_C7–H9_Å": 1.42, "bonded": "C to 1 Si; H to 1 Si"}, "after": {"eV_against_the_top_on_the_structures_mesh": -0.56, "parting_C7–H9_Å": 2.45, "bonded": "C to 1 Si; H to 1 Si"}}, "at_the_top": {"bonds_to_the_slab_Å": {"C7–Si(l)": [1.91], "H9–Si(l)": [1.71]}, "own_bonds_Å": {"Co1–C2": 2.11, "Co1–C5": 2.05, "C2–C5": 1.41, "C5–C7": 1.45, "Co1–C10": 1.78, "C10–O11": 1.16, "Co1–C12": 1.77, "C12–O13": 1.16, "Co1–C14": 1.75, "C14–O15": 1.16}, "bader_charge_e": -1.16, "bader_charges_e": {"Co1": 0.62, "C2": -0.1, "C5": -0.09, "C7": -0.69, "C10": 0.84, "O11": -1.15, "C12": 0.84, "O13": -1.17, "C14": 0.94, "O15": -1.12}, "work_function_eV": {"the_layer_alone": 4.49, "with_it": 5.0}, "wavenumbers_cm-1": "613i 23 36 43 53 58 77 89 92 105 123 227 280 328 365 383 419 457 479 496 506 527 533 553 565 629 721 772 875 922 961 965 1133 1186 1207 1231 1401 1479 1910 1939 2008 2990 3045 3047 3130", "structure_Å": "Co1 0.00 0.00 5.33; C2 -1.44 -1.41 5.96; H3 -0.89 -2.28 6.32; H4 -2.21 -1.02 6.63; C5 -1.52 -1.15 4.58; H6 -2.34 -0.55 4.18; C7 -0.63 -1.83 3.66; H8 0.05 -2.54 4.15; H9 -1.42 -2.80 2.99; C10 1.67 -0.63 5.25; O11 2.79 -0.92 5.25; C12 -0.36 1.52 4.50; O13 -0.58 2.58 4.08; C14 -0.01 0.59 6.98; O15 -0.02 0.98 8.07; Si(l) 0.02 -1.25 1.96; Si(l) -2.22 -3.34 1.58"}}, "notes": ["Some of the clean face's values are from a cell of another width.", "The two faces' tops are bound in unlike ways, so their difference includes a change of path.", "In RPBE the reactant lies above the free molecule at this structure, so barriers and rates from that state mean little there."], "doubts": ["Some of these results are doubtful; see the notes after them."], "notes_on_the_results": {"doubts": ["Co(CH2CHCH2)(CO)3* moves an atom of the slab or the layer by 0.99 Å, so it doesn't simply lie on the face as that was cut.", "Co(CH2CHCH2)(CO)3* on the clean face has a moment, but r²SCAN+rVV10 would make the whole slab a magnet. So that method ran without spin, and its energy includes rev-vdW-DF2's change with spin, of -0.00 eV.", "In rev-vdW-DF2 2 of 6 starts of Co(CH2CHCH2)(CO)3* on the clean face didn't stay as they were. The lowest of those became Co(CH2CHCH2)(CO)2* + CO*, 0.00 eV below the given state, which may be short-lived.", "Co(CH2CHCH)(CO)3* moves an atom of the slab or the layer by 1.25 Å, so it doesn't simply lie on the face as that was cut.", "In rev-vdW-DF2 2 of 4 starts of Co(CH2CHCH)(CO)3* didn't stay as they were. The lowest of those became Co(CO)3* + CH2CHCH*, 0.37 eV below the given state, which may be short-lived.", "The top moves an atom of the slab or the layer by 0.86 Å, so it doesn't simply lie on the face as that was cut.", "The clean face's top has a moment, but r²SCAN+rVV10 would make the whole slab a magnet. So that method ran without spin, and its energy includes rev-vdW-DF2's change with spin, of -0.00 eV."]}, "run_times": ["a search for a fragment's layers with the learned potential PET-MAD (160 atoms): 7,965 s on 16 vCPUs (AMD EPYC).", "anneals by molecular dynamics, and relaxations with a learned potential, and not DFT (150 atoms): 121 s on one shared H100.", "relaxations with a learned potential, and not DFT (150 atoms): 2 s on one shared H100.", "rev-vdW-DF2 relaxation of a slab in our DFT code, 5 runs (150 atoms): 144 to 853 s each on 16 vCPUs (AMD EPYC, Intel Xeon).", "rev-vdW-DF2 single point on a slab in our DFT code, with a search for lower electronic states, 4 runs (150 to 165 atoms): 52 to 1,346 s each on 16 vCPUs (AMD EPYC).", "a search for a fragment's poses with the learned potential PET-MAD (165 atoms): 1,883 s on 16 vCPUs (Intel Xeon).", "a search for a step's saddles with the learned potential PET-MAD, 2 runs (165 atoms): 4,891 to 4,951 s each on 16 vCPUs (Intel Xeon).", "rev-vdW-DF2 search for a saddle and its ends in our DFT code, with the learned potential PET-MAD choosing the steps (165 atoms): 3,828 s on 16 vCPUs (AMD EPYC).", "r²SCAN+rVV10 single point on a slab in our DFT code, with a search for lower electronic states, 2 runs (150 to 165 atoms): 496 to 610 s each on 16 vCPUs (Intel Xeon).", "optB88-vdW single point on a slab in our DFT code, with a search for lower electronic states, 2 runs (150 to 165 atoms): 60 to 160 s each on 16 vCPUs (AMD EPYC, Intel Xeon).", "RPBE single point on a slab in our DFT code, with a search for lower electronic states, 2 runs (150 to 165 atoms): 60 to 80 s each on 16 vCPUs (AMD EPYC, Intel Xeon).", "rev-vdW-DF2 force constants of an adsorbate by finite differences in our DFT code, 3 runs (165 atoms): 1,254 to 1,361 s each on 16 vCPUs (AMD EPYC)."]}